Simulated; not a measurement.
{"formula": "SrVN2", "space_group": "P2_1/c", "property": "refractive index and optical absorption", "method": {"name": "r²SCAN by independent particles, moved to HSE06's gap, without excitons, local fields, phonons or spin–orbit coupling", "program": "dft", "known_error": "In our tests on 54 crystals with direct gaps over 1.2 eV, it missed the refractive index measured below the gap by 3% on average, while Abbe numbers were about a quarter too high, and absorption near the edge was often only half the measured."}, "notes": ["The onsets share the error of HSE06's gap. In our tests on 150 semiconductors to which it gave 1 to 4 eV, HSE06 missed the measured gap by 0.3 eV on average, and was up to about 1 eV too narrow in ionic ones."], "caution": "Some of these results are doubtful; see the notes after them.", "structure": {"cell": {"a": 6.267, "b": 7.343, "c": 5.673, "beta": 113.61}, "sites": [["Sr", "4e", 0.1549, 0.0741, 0.3164], ["V", "4e", 0.38, 0.6438, 0.4295], ["N", "4e", 0.239, 0.7305, 0.1027], ["N", "4e", 0.2898, 0.0972, 0.9217]], "relaxed_in": "r²SCAN", "starting_structure": "a calculated one from the Alexandria database"}, "values": {"refractive_index_at_long_wavelengths": 3.09, "electronic_permittivity": 9.63, "refractive_index_at_589_nm": 2.9, "refractive_index_at_589_nm_by_polarisation": {"along c": 1.74, "perpendicular to the bc plane": 3.12, "along b": 3.83}, "birefringence_at_long_wavelengths": 0.794, "birefringence_at_589_nm": 2.096, "abbe_number": null, "onset_of_direct_absorption_at_1_per_μm_eV": 1.48, "onset_above_band_gap_eV": 0.02, "onset_of_direct_absorption_at_10_per_μm_eV": 1.67, "direct_absorption_at_589_nm_per_μm": 25, "efficiency_of_an_ideal_solar_cell_0.5_μm_thick_by_direct_absorption_percent": 31.3}, "ground_state": {"method": "r²SCAN", "program": "dft", "energy_above_hull_meV_per_atom": 77, "magnetic_order": "none"}, "notes_on_the_results": {"notes": ["Every transition is moved up by 1.02 eV, which makes the least direct gap 1.48 eV, as in HSE06. The band gap in HSE06 is 1.46 eV, and without phonons nothing is absorbed between the two.", "The transition across r²SCAN's least direct gap, at Γ, is weak: its Kane energy 2|p|²/m is 0.23 eV, as a mean over polarisations. The first transition at that point whose mean Kane energy is 1 eV or more lies 2.58 eV higher.", "Some polarisation reaches 1 per μm at 1.48 eV, and at 1.66 eV all of them do, a spread of 0.18 eV. The first polarisation lies along c and the last nearly perpendicular to the bc plane, 87° apart.", "Up to 8 eV, the mean ε₂, smoothed by 0.1 eV, has peaks of 15 at 1.8 eV, 9.6 at 2.4 eV, 7.6 at 4.4 eV and 7.2 at 7.7 eV.", "Light of 589 nm lies above the direct gap, so the index there is the real part of a complex one, which we haven't tested and which can change fast with the wavelength. The mean index doesn't rise from 656 nm to 486, where it is 2.97 and 2.62, so it has no Abbe number.", "The mean indices, the absorption, its onsets and the efficiency are from n and k averaged over the three principal polarisations, whose permittivities are the eigenvalues of the complex tensor. The electronic permittivity is the mean of those eigenvalues in the static limit, and so needn't be the mean index squared. At 589 nm the three polarisations have indices of 1.74, 3.11 and 3.83, and coefficients 4πk/λ of 49, 7.3 and 19 per μm. The onsets that are given for single polarisations are for linear ones, which needn't be these. Where the polarisations differ much, a real film or powder can be far from their mean, depending on its grains' size and orientation. Strong transitions at lower photon energies push at least one polarisation's ε₁ near or below zero there. Local fields and those transitions' lifetimes would move and weaken that resonance, so the values at this wavelength are only rough.", "Sunlight (AM1.5G) offers 30.6 mA/cm² above the band gap of 1.46 eV, of which a film 500 nm thick on a mirror, with no reflection at its front, absorbs 29.3. With only the radiative loss of a perfect absorber with that gap, a film's efficiency would be 31.3%. That is as uncertain as the absorption near the edge.", "The shift exceeds the gap that it corrects, so the strength of the absorption near the edge is uncertain.", "The remaining notes are on the crystal's structure and ground state.", "In r²SCAN, a gap as narrow as this crystal's is often half the real one, or less."]}, "run_times": {"this_property": ["HSE06 single point with band energies (16 atoms, 72 k-points, bands at 8 k-points): 34 s on 16 vCPUs (AMD EPYC).", "r²SCAN single point with independent-particle optics (16 atoms, 144 k-points, 72-point k-mesh for the optics, 157 bands, k·p interpolation between the k-points): 70 s on 4 vCPUs (AMD EPYC).", "r²SCAN single point with independent-particle optics (16 atoms, 144 k-points, 1 k-point for the optics, 59 empty bands): 31 s on 4 vCPUs (AMD EPYC).", "Together these used 16 vCPU-minutes."]}}